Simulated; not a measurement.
{"material": "amorphous Hf₉₅Ta₅ oxide", "family": "amorphous high-κ oxides", "design": {"base": "Hf", "second": "Ta", "second_percent": 5, "third": null, "third_percent": 0, "fourth": null, "fourth_percent": 0, "nitrogen": 0}, "nominal_atomic_percent": {"Hf": 31.4, "O": 66.94, "Ta": 1.65}, "method": "One cell of this glass, which learned potentials quenched from the melt and DFT then relaxed. One cell's values scatter about the glass's. Springs kept the hot anions from pairing. So fast a quench leaves more disorder than a real glass has, and the composition may really crystallise or unmix. VASP then calculated the cells in r²SCAN+rVV10 at one k-point, without spin. A cell counts as relaxed if no force is over 0.15 eV/Å. A learned potential proposes how the ions follow a strain or a field, and directions in which it slides are pinned. That can leave one cell's modulus a fifth too high. The moduli are Voigt's averages, an upper bound. Neighbours are counted within 1.32 times the cation's usual distance to its three nearest anions, and their means are over the cations. The mean bond length averages each kind of bond's median. The formation energy is from the elements' crystals and molecules, whose runs had their own cutoff and k-meshes, with no correction. The electrons' responses are plain r²SCAN's. The spectrum is of independent electrons on a finer mesh, with the empty bands raised by HSE06's shift. Tauc's line is fitted where α is 30,000 to 200,000 per cm, and no gap is given where it ends well below the cells' lowest transitions. The index is at 633 nm, from ε∞ in a finite field, with that spectrum's dispersion.", "check_against_measurements": {"summary": "Against measurements on dense films and bulk glasses of oxides and oxynitrides, this method's mean error, and its root-mean-square error in a change, were: density 1% low and 5% (45 cases); Young's modulus 18% low and 21% (29 cases); index 1% high and 3% (34 cases); dielectric constant κ 3% low and 37% (76 cases); Tauc gap 13% low and 23% (31 cases, and 1 with no value). Over amorphous materials of all sorts, they were 1% high and 2% for 50 bond lengths, and 1% high and 13% for 53 coordination numbers. No formation energy or thermal conductivity was compared.", "properties": {"density": {"bar": "met", "least_change_taken_as_resolved": "12%"}, "Young's modulus": {"bar": "missed, with an error in a change of 21% (23% among films), against a bar of 11% and 64% for predicting no change", "least_change_taken_as_resolved": "26%"}, "refractive index": {"bar": "missed, with an error in a change of 4.1% among films, against a bar of 3.5% and 19% for predicting no change", "least_change_taken_as_resolved": "7%"}, "dielectric constant κ": {"bar": "missed, with an error in a change of 37% (45% among films), against a bar of 15% and 90% for predicting no change", "least_change_taken_as_resolved": "57%"}, "Tauc gap": {"bar": "missed, with an error in a change of 23%, against a bar of 9% and 39% for predicting no change", "least_change_taken_as_resolved": "26%"}, "mean bond length": {"bar": "missed, with an error in a change of 2.7% among films, against a bar of 2% and 22% for predicting no change", "least_change_taken_as_resolved": "4%"}, "mean coordination number": {"bar": "missed, with an error in a change of 13% (15% among films), against a bar of 10% and 69% for predicting no change", "least_change_taken_as_resolved": "17%"}}}, "atoms_in_the_cell": {"Hf": 31, "O": 67, "Ta": 2}, "density_g_per_cm3": 9.046, "youngs_modulus_gpa": 123.873, "mean_coordination": 6.212, "mean_bond_length_angstrom": 2.092, "formation_energy_ev_per_atom": -3.656, "bulk_modulus_gpa": 106.618, "shear_modulus_gpa": 47.412, "failures": [], "structure_from_the_learned_potential": {"cubic_cell_side_angstrom": 10.892, "positions_angstrom": {"Hf": [[5.581, 4.042, 2.718], [1.862, 9.454, 2.123], [4.331, 1.336, 1.861], [9.343, 9.302, 5.914], [0.579, 7.41, 4.237], [8.737, 3.193, 3.333], [9.555, 0.387, 2.233], [1.784, 0.66, 9.854], [4.66, 0.504, 7.746], [6.867, 1.309, 5.343], [6.039, 8.944, 6.309], [7.176, 3.019, 8.312], [4.151, 3.146, 10.034], [2.771, 4.377, 4.297], [10.316, 6.548, 1.169], [2.838, 8.74, 8.504], [9.668, 2.624, 10.522], [0.578, 6.707, 7.336], [4.19, 5.814, 7.841], [0.696, 1.374, 4.926], [5.117, 7.377, 2.963], [7.79, 6.672, 7.979], [10.541, 9.106, 9.323], [7.017, 5.161, 0.216], [3.383, 6.373, 0.425], [9.73, 3.943, 6.477], [1.233, 3.972, 0.959], [9.721, 1.017, 7.737], [3.441, 10.026, 4.877], [2.137, 3.36, 7.314], [7.746, 8.371, 0.723]], "O": [[3.193, 4.328, 0.524], [0.52, 0.112, 3.072], [3.17, 1.569, 0.319], [10.324, 3.062, 4.706], [1.589, 5.875, 4.865], [6.871, 6.59, 3.706], [3.633, 10.421, 9.328], [0.498, 7.984, 2.257], [7.968, 1.201, 8.893], [0.913, 2.555, 10.432], [7.53, 10.214, 5.496], [3.053, 1.924, 8.482], [0.341, 8.315, 6.104], [7.932, 4.779, 7.495], [4.974, 8.529, 4.589], [1.104, 7.708, 9.081], [3.342, 7.854, 1.779], [3.418, 10.691, 2.86], [6.629, 2.749, 3.953], [3.89, 9.427, 6.878], [3.835, 7.196, 9.589], [9.312, 9.849, 7.882], [8.514, 1.185, 3.679], [7.833, 7.729, 6.142], [8.674, 9.594, 1.948], [5.762, 7.098, 7.374], [5.091, 0.252, 5.5], [9.542, 3.066, 8.492], [1.4, 6.039, 0.715], [5.364, 3.054, 0.942], [2.126, 0.26, 5.676], [8.475, 1.079, 0.523], [3.625, 4.546, 6.375], [9.68, 7.337, 8.293], [0.6, 4.68, 7.419], [4.077, 2.788, 3.245], [5.31, 5.795, 1.207], [1.346, 10.085, 0.3], [7.801, 3.531, 10.271], [5.601, 4.411, 9.151], [7.36, 9.64, 10.117], [9.965, 5.944, 3.172], [5.888, 0.372, 1.123], [8.296, 4.548, 4.853], [6.061, 8.428, 1.674], [8.266, 6.461, 1.196], [2.679, 7.002, 7.249], [0.416, 2.109, 6.991], [7.219, 6.77, 9.861], [3.004, 4.484, 8.885], [6.158, 10.172, 7.865], [1.281, 10.111, 8.427], [2.154, 2.796, 5.354], [1.533, 3.825, 2.846], [8.344, 2.208, 6.51], [10.232, 4.612, 0.348], [10.141, 0.224, 5.771], [9.833, 8.162, 0.031], [7.533, 4.209, 2.035], [2.126, 8.705, 4.084], [5.837, 2.143, 6.981], [4.355, 5.466, 3.573], [5.561, 1.609, 9.467], [10.496, 0.621, 9.631], [9.912, 6.016, 5.973], [9.481, 8.16, 4.23], [10.025, 2.476, 1.816]], "Ta": [[6.937, 0.491, 10.444], [8.555, 6.41, 4.465]]}}, "structure_relaxed_by_dft": {"cubic_cell_side_angstrom": 10.855, "positions_angstrom": {"Hf": [[5.576, 4.056, 2.73], [1.864, 9.407, 2.104], [4.335, 1.34, 1.865], [9.322, 9.258, 5.9], [0.572, 7.367, 4.213], [8.734, 3.197, 3.313], [9.538, 0.386, 2.195], [1.778, 0.666, 9.813], [4.619, 0.524, 7.693], [6.858, 1.3, 5.313], [6.011, 8.934, 6.299], [7.143, 3.022, 8.27], [4.129, 3.131, 10.012], [2.773, 4.337, 4.301], [10.264, 6.514, 1.168], [2.84, 8.713, 8.489], [9.62, 2.619, 10.455], [0.577, 6.701, 7.319], [4.176, 5.798, 7.832], [0.71, 1.367, 4.89], [5.076, 7.361, 2.957], [7.757, 6.664, 7.959], [10.511, 9.111, 9.32], [6.978, 5.132, 0.218], [3.352, 6.314, 0.432], [9.696, 3.943, 6.453], [1.191, 3.913, 0.985], [9.697, 1.014, 7.687], [3.425, 9.984, 4.853], [2.115, 3.357, 7.308], [7.704, 8.332, 0.702]], "O": [[3.159, 4.273, 0.553], [0.537, 0.113, 3.061], [3.155, 1.546, 0.332], [10.308, 3.052, 4.696], [1.576, 5.833, 4.85], [6.809, 6.507, 3.685], [3.63, 10.394, 9.309], [0.483, 7.96, 2.242], [7.96, 1.219, 8.862], [0.921, 2.56, 10.345], [7.515, 10.182, 5.487], [3.049, 1.918, 8.46], [0.35, 8.288, 6.071], [7.891, 4.781, 7.46], [4.963, 8.503, 4.584], [1.104, 7.698, 9.073], [3.316, 7.823, 1.762], [3.412, 10.656, 2.847], [6.637, 2.742, 3.93], [3.888, 9.403, 6.857], [3.814, 7.162, 9.571], [9.286, 9.825, 7.856], [8.511, 1.181, 3.649], [7.793, 7.695, 6.105], [8.654, 9.559, 1.921], [5.741, 7.102, 7.381], [5.083, 0.247, 5.473], [9.506, 3.074, 8.441], [1.383, 5.977, 0.784], [5.349, 3.056, 0.946], [2.127, 0.26, 5.682], [8.438, 1.091, 0.518], [3.616, 4.536, 6.364], [9.644, 7.337, 8.249], [0.593, 4.681, 7.396], [4.097, 2.784, 3.269], [5.275, 5.778, 1.205], [1.307, 10.017, 0.271], [7.758, 3.512, 10.22], [5.57, 4.423, 9.13], [7.363, 9.599, 10.05], [9.922, 5.892, 3.163], [5.873, 0.365, 1.106], [8.268, 4.52, 4.847], [6.032, 8.416, 1.679], [8.221, 6.436, 1.212], [2.673, 6.991, 7.223], [0.422, 2.106, 6.976], [7.197, 6.755, 9.843], [2.981, 4.481, 8.877], [6.139, 10.179, 7.853], [1.286, 10.09, 8.376], [2.17, 2.764, 5.367], [1.536, 3.724, 2.87], [8.319, 2.2, 6.479], [10.177, 4.59, 0.313], [10.115, 0.217, 5.733], [9.784, 8.108, 0.018], [7.521, 4.183, 2.011], [2.12, 8.663, 4.067], [5.811, 2.144, 6.938], [4.308, 5.461, 3.546], [5.543, 1.629, 9.42], [10.453, 0.61, 9.601], [9.879, 6.011, 5.947], [9.444, 8.128, 4.202], [10.047, 2.473, 1.784]], "Ta": [[6.91, 0.484, 10.378], [8.505, 6.39, 4.46]]}}, "run_times": ["melt and quench on the learned potential PET-MAD-S 1.6 (with VASP's single points, to correct its pressure), 5 runs (100 atoms): 3,128 to 9,384 s each on 4 vCPUs (AMD EPYC, Intel Xeon).", "r²SCAN+rVV10 relaxation in VASP, 6 runs (99 to 100 atoms): 277 to 824 s each on 16 vCPUs (AMD EPYC, Intel Xeon).", "r²SCAN response to a field in VASP, 4 runs (99 to 100 atoms): 879 to 1,880 s each on 16 vCPUs (AMD EPYC, Intel Xeon).", "r²SCAN+rVV10 force constants in VASP, 4 runs (99 to 100 atoms): 550 to 951 s each on 16 vCPUs (AMD EPYC).", "r²SCAN+rVV10 elastic constants in VASP, 6 runs (99 to 100 atoms): 887 to 1,544 s each on 16 vCPUs (AMD EPYC, Intel Xeon).", "HSE06 levels in VASP, 4 runs (99 to 100 atoms): 216 to 419 s each on 16 vCPUs (AMD EPYC, Intel Xeon).", "r²SCAN optical spectrum in VASP, 4 runs (99 to 100 atoms): 643 to 817 s each on 16 vCPUs (AMD EPYC, Intel Xeon).", "melt and quench on the learned potential PET-MAD-S 1.6 (99 atoms): 3,423 s on 4 vCPUs (Intel Xeon)."]}